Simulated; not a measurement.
{"formula": "Mo2CoB2", "space_group": "Immm", "property": "core-level shift in X-ray photoemission", "of": {"line": "Mo 3d", "reference": "molybdenum, in space group 229"}, "method": {"name": "r²SCAN without spin–orbit coupling, with a core electron lifted to the Fermi level on one atom in a supercell of 40 atoms, and the valence electrons relaxed (ΔSCF). Our own script subtracts the reference crystal's result", "program": "VASP 6.6.1", "known_error": "In our tests on 43 lines of metals it missed the measured shifts by 0.3 eV on average, and Pd's and Pt's in intermetallics were about 0.6 too high."}, "notes": ["A positive shift is a higher binding energy than the reference's. The initial-state part is from the level's depth in the ground state, and the screening part is positive where the hole is screened less well than in the reference. Satellites, vibrations and surfaces are left out.", "The level's depth is from the crystal's own cell, and the screening part from two runs of the supercell with the same settings, with the hole and without. There the hole's atom is a species of its own, and the others may have softer PAW files.", "The reference was calculated at its measured structure."], "structure": {"cell": {"a": 3.154, "b": 4.538, "c": 7.08}, "sites": [["Mo", "4i", 0, 0, 0.2993], ["Co", "2b", 0, 0.5, 0.5], ["B", "4g", 0, 0.2943, 0]], "relaxed_in": "r²SCAN", "starting_structure": "a calculated one from the Materials Project"}, "values": {"binding_energy_from_the_fermi_level_eV": 227.97, "binding_energy_shift_eV": 0.07, "initial_state_part_eV": 0.14, "screening_part_eV": -0.07, "counted_from": "the Fermi level", "reference_counted_from": "the Fermi level"}, "ground_state": {"method": "r²SCAN", "program": "our DFT code", "energy_above_hull_meV_per_atom": 0, "magnetic_order": "none"}, "run_times": {"this_property": ["VASP, r²SCAN ground state with its core levels, 2 runs: 26 s (1 atom, 24×24×24 k-mesh) and 75 s (5 atoms, 1,728 k-points) on 16 vCPUs (AMD EPYC).", "VASP, r²SCAN ΔSCF core-level binding energy from a ground state and a core-hole run, 2 runs (4×4×4 k-mesh): 4.3 min (27 atoms) and 12 min (40 atoms) on 16 vCPUs (AMD EPYC).", "Together these used 4.7 vCPU-hours.", "Its runs, timed or not, include those on its reference."]}}